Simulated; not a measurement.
{"formula": "C8H16CoO12", "space_group": "P-1", "property": "relaxed structure and formation energy", "method": {"name": "r²SCAN+U+rVV10 (U = 2.3 eV on Co)", "program": "dft", "known_error": "On molecular and organic crystals with hydrogen in our tests, none with a Hubbard U, it put 14 formation energies 0.1 eV per atom below their measured enthalpies, and made volumes 5% too small, on average. Its competing phases and elements may have used any of our builds. Put on one zero, their energies agreed within 0.13 meV per atom in nine of ten, but about one magnetic run in fifty ended in another state."}, "notes": ["The hull is built from a list of measured and predicted phases of these elements, in the same method. Most of those were relaxed by a learned potential and then loosely by DFT, which in a few left the potential's cell as it was.", "The energies of the metals with a U, and of O₂, F₂ and Cl₂, each have a shift that is fitted to measured formation enthalpies.", "The formation energy leaves out zero-point energy, which matters with so much hydrogen.", "An organic compound can lie far above the hull and still keep, since its bonds change only over high barriers.", "The groups are judged by their atoms' distances, and leave out bonds to metals.", "A label such as H1 counts that element's sites, in the structure's order.", "The formation energy is relative to Co's fitted energy, H₂ molecules, graphite and O₂'s fitted energy.", "Our list of phases has no other structure of this formula, so none was compared.", "In our tests on oxides, the gap in r²SCAN with a U missed measured ones by 0.5 eV on average, and was about as often too wide as too narrow.", "r²SCAN+U+rVV10 can choose the wrong magnetic order, or give one to a crystal that really has none."], "caution": "Some of these results are doubtful; see the notes after them.", "values": {"formation_energy_eV_per_atom": -0.881, "energy_above_hull_meV_per_atom": 83, "band_gap_eV": 2.16, "gap_is_direct": false, "least_direct_gap_eV": 2.22, "density_g_per_cm3": 1.85, "volume_Å3_per_atom": 8.79, "magnetic_order": "antiferromagnetic", "kind_of_order_is_decided_in_this_method": false, "net_moment_μB_per_formula_unit": 0.0, "covalent_groups_of_non_metals_per_formula_unit": {"H2O": 6, "C8H4O6": 1}, "dimensions_of_bonding": 1, "is_polar": false, "nearest_neighbours_Å": {"H–O": 0.97, "H–C": 1.08, "C–O": 1.25, "C–C": 1.39, "Co–O": 2.04}, "neighbours": {"Co": "6 O at 2.04 to 2.15 Å [CoO₆ octahedron, angles 85 to 96°]", "H1, H8, H11, H12 and H14": "1 O at 0.98 Å, facing 1 O at 1.75 to 1.84 Å (O–H···O 165 to 178°)", "H2, H3, H4, H6, H7, H9, H13 and H15": "1 O at 0.98 to 1.01 Å, facing 1 O at 1.53 to 1.74 Å (O–H···O 149 to 174°)", "H5 and H16": "1 C at 1.08 Å", "H10": "1 O at 0.97 Å, facing 1 O at 2.09 Å (O–H···O 152°)", "C1 and C6": "3 C at 1.39 to 1.48 Å", "C2 and C5": "2 O at 1.25 to 1.28 Å (122 to 124° apart) and 1 C at 1.48 Å", "C3 and C8": "1 H at 1.08 Å and 2 C at 1.39 Å (C–C–C 120 to 121°)", "C4 and C7": "1 O at 1.35 Å and 2 C at 1.39 to 1.41 Å", "O1, O4, O7 and O8": "2 H at 0.98 to 1.00 Å (106 to 108° apart) and 1 Co at 2.07 to 2.15 Å", "O2 and O5": "1 C at 1.25 to 1.28 Å and 1 Co at 2.04 to 2.08 Å (C–O–Co 131 to 133°)", "O3 and O9": "1 C at 1.27 to 1.28 Å", "O6 and O10": "1 H at 1.00 to 1.01 Å and 1 C at 1.35 Å", "O11 and O12": "2 H at 0.97 to 0.99 Å (106° apart)"}, "lowest_mixture_of_other_formulas": [{"formula": "H2O", "space_group": "R-3", "share_of_atoms": 0.649, "formation_energy_eV_per_atom": -1.085, "structure_is_from": "the Materials Project"}, {"formula": "C", "share_of_atoms": 0.176}, {"formula": "CoCO3", "space_group": "R-3c", "share_of_atoms": 0.135, "formation_energy_eV_per_atom": -1.506, "structure_is_from": "the Materials Project"}, {"formula": "CO2", "space_group": "Pa-3", "share_of_atoms": 0.041, "formation_energy_eV_per_atom": -1.419, "structure_is_from": "the Materials Project"}], "energy_above_that_mixture_meV_per_atom": 83}, "structure": {"cell": {"a": 6.619, "b": 8.53, "c": 12.213, "alpha": 87.95, "beta": 85.75, "gamma": 71.15}, "sites": [["Co", "2i", 0.0309, 0.4971, 0.2042], ["H", "2i", 0.1199, 0.7322, 0.8885], ["H", "2i", 0.1235, 0.2019, 0.1446], ["H", "2i", 0.1013, 0.3125, 0.9742], ["H", "2i", 0.1305, 0.2136, 0.8625], ["H", "2i", 0.1702, 0.6954, 0.4907], ["H", "2i", 0.1708, 0.9125, 0.7365], ["H", "2i", 0.2533, 0.6119, 0.6915], ["H", "2i", 0.2737, 0.4446, 0.6356], ["H", "2i", 0.2612, 0.3742, 0.4302], ["H", "2i", 0.4235, 0.8529, 0.8648], ["H", "2i", 0.3345, 0.6055, 0.1228], ["H", "2i", 0.3646, 0.8847, 0.162], ["H", "2i", 0.3685, 0.7966, 0.9835], ["H", "2i", 0.4255, 0.4113, 0.1074], ["H", "2i", 0.4307, 0.2555, 0.8826], ["H", "2i", 0.5002, 0.8398, 0.3355], ["C", "2i", 0.002, 0.0847, 0.5951], ["C", "2i", 0.0086, 0.1756, 0.695], ["C", "2i", 0.0955, 0.8284, 0.4956], ["C", "2i", 0.0976, 0.9114, 0.5907], ["C", "2i", 0.3116, 0.1669, 0.305], ["C", "2i", 0.4092, 0.0822, 0.405], ["C", "2i", 0.4086, 0.1727, 0.4996], ["C", "2i", 0.5013, 0.9104, 0.4073], ["O", "2i", 0.0138, 0.2952, 0.1094], ["O", "2i", 0.0625, 0.6693, 0.308], ["O", "2i", 0.0889, 0.09, 0.7789], ["O", "2i", 0.1575, 0.3095, 0.897], ["O", "2i", 0.2183, 0.3229, 0.3107], ["O", "2i", 0.1948, 0.8255, 0.678], ["O", "2i", 0.2536, 0.4984, 0.7067], ["O", "2i", 0.295, 0.5078, 0.1059], ["O", "2i", 0.3232, 0.0867, 0.2181], ["O", "2i", 0.3234, 0.3399, 0.5027], ["O", "2i", 0.3629, 0.7762, 0.9045], ["O", "2i", 0.4117, 0.7845, 0.1178]], "relaxed_in": "r²SCAN+U+rVV10 (U = 2.3 eV on Co)", "before_relaxation": {"source": "a measured one from the Crystallography Open Database", "space_group": "P-1", "cell": {"a": 6.939, "b": 8.694, "c": 12.453, "alpha": 88.91, "beta": 87.48, "gamma": 68.36}, "sites": [["Co", "2i", 0.0308, 0.4986, 0.209], ["H", "2i", 0.0873, 0.7132, 0.8934], ["H", "2i", 0.103, 0.2292, 0.145], ["H", "2i", 0.1236, 0.321, 0.9595], ["H", "2i", 0.1491, 0.2319, 0.8698], ["H", "2i", 0.1543, 0.711, 0.49], ["H", "2i", 0.208, 0.8762, 0.7209], ["H", "2i", 0.239, 0.5893, 0.6964], ["H", "2i", 0.2489, 0.4497, 0.6486], ["H", "2i", 0.263, 0.3813, 0.4468], ["H", "2i", 0.303, 0.88, 0.8915], ["H", "2i", 0.3132, 0.574, 0.148], ["H", "2i", 0.3608, 0.8635, 0.161], ["H", "2i", 0.3621, 0.7785, 0.9759], ["H", "2i", 0.3949, 0.4141, 0.1187], ["H", "2i", 0.4689, 0.2517, 0.8836], ["H", "2i", 0.4907, 0.8477, 0.3504], ["C", "2i", 0.012, 0.0829, 0.5942], ["C", "2i", 0.0283, 0.1733, 0.6923], ["C", "2i", 0.0921, 0.827, 0.4939], ["C", "2i", 0.104, 0.9077, 0.587], ["C", "2i", 0.2967, 0.1681, 0.3079], ["C", "2i", 0.4022, 0.0837, 0.4076], ["C", "2i", 0.4092, 0.1744, 0.4986], ["C", "2i", 0.4945, 0.9089, 0.4108], ["O", "2i", 0.0219, 0.3066, 0.1077], ["O", "2i", 0.0464, 0.6703, 0.31], ["O", "2i", 0.1167, 0.0877, 0.7731], ["O", "2i", 0.1598, 0.3185, 0.8939], ["O", "2i", 0.2102, 0.3265, 0.3125], ["O", "2i", 0.2102, 0.8143, 0.671], ["O", "2i", 0.2382, 0.4939, 0.7095], ["O", "2i", 0.2845, 0.4996, 0.1177], ["O", "2i", 0.2951, 0.085, 0.2268], ["O", "2i", 0.3225, 0.3449, 0.5029], ["O", "2i", 0.3323, 0.7803, 0.9108], ["O", "2i", 0.4023, 0.7739, 0.1257]]}}, "measured": ["Measured at 295 K: a = 6.939 Å, b = 8.694 Å, c = 12.453 Å, α = 88.91°, β = 87.48° and γ = 68.36° (Ayoub et al., Chemistry of Materials, 2019; COD 4003045). The relaxed volume is 6.7% smaller. In the measured cell, the relaxed fractional coordinates put every atom but H within 0.23 Å of its measured place, and every H within 0.84 Å. A measured place of H is often rough, above all where it was found with X-rays, which hardly see H and put it too near the atom that it is bonded to."], "notes_on_the_results": {"notes": ["DFT reaches this structure both by itself and after a learned potential has taken the relaxation's first steps. No distortion of lower symmetry was looked for, except any that an order of spins or orbitals brings, so the crystal may be unstable against one.", "The lowest orders that were compared lie within 1 meV per magnetic atom of each other, so in this method the crystal would order only below about 10 K, if at all, unless other pairs of spins couple more strongly.", "Its volume ends 7% smaller than in the measured structure from which it began. The calculation leaves out thermal and zero-point expansion.", "The strongest bonds, judged by their lengths, form chains and separate H₂O groups, and the shortest contact between those is H–O at 1.68 Å. That joins two of one kind of part, and not parts of different kinds. Between atoms other than H it is O–O at 2.66 Å.", "The magnetic order is undecided, since the lowest states are too close to rank with confidence.", "Occupations of the d shells' natural orbitals, out of 1 for each spin, with U = 2.3 eV on Co: Co, majority 1.00 × 5 and minority 1.00, 0.99, 0.11, 0.10, 0.03.", "The electrons with a U may settle in several states, and this is the lowest that a search found in this cell.", "The band gap is indirect, from the zone-boundary point k = (0, 0.5, 0) to the zone-boundary point k = (0, 0, 0.5). The least direct gap lies at the zone-boundary point k = (0, 0, 0.5). Here k is in the reciprocal axes of the conventional cell."]}, "run_times": {"relaxation_and_ground_state": ["The learned potential PET-OMat, first guess at the structure, which DFT may not use (74 atoms): 44 s on 4 vCPUs (AMD EPYC).", "r²SCAN+U+rVV10 single point, 30 runs: from 12 s (74 atoms, 18 k-points, light settings) to 41 s (74 atoms, 18 k-points, spin-polarised) on 16 vCPUs (AMD EPYC), summing to 14 min.", "r²SCAN+U+rVV10 search for the lowest filling of the orbitals, 3 runs (74 atoms, spin-polarised, light settings): from 48 s to 7.3 min (both of those: 6 k-points) on 16 vCPUs (AMD EPYC), summing to 15 min.", "r²SCAN+U+rVV10 relaxation, 6 runs (74 atoms, spin-polarised): from 32 s (18 k-points, 2 steps) to 3.6 min (80 k-points, 2 steps) on 16 vCPUs (AMD EPYC), summing to 12 min.", "r²SCAN+U+rVV10 single point with band energies, 3 runs (74 atoms, 80 k-points, spin-polarised): from 2.3 min (bands at 15 k-points) to 3.9 min (bands at 87 k-points) on 16 vCPUs (AMD EPYC), summing to 9.8 min.", "Together these used 14 vCPU-hours."]}}